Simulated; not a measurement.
{"material": "amorphous Si₁O₁.₂₂N₀.₅₂ on monolayer MoSe₂", "family": "amorphous insulators on monolayer channels", "design": {"channel": "MoSe2", "host": "Si", "guest": "Si", "share": 0.4, "nitrogen": 0.3}, "what": "one periodic stack of amorphous Si₁O₁.₂₂N₀.₅₂ and monolayer MoSe₂, with two interfaces", "formula": "Mo12H8N28O66Se24Si52", "method": "A stack is periodic, with one perfect trigonal prismatic sheet of 12 formula units between the two faces of a film of the insulator. The film was melted and quenched alone by the learned potential PET-MAD, with every mass set to 25 u, and four hydrogens on each face, which extra anions balance (two H₂O in an oxide). Restraints kept it within 21 Å, the anions apart, and each hydrogen on an anion near its face. That potential, with D3's dispersion, laid the sheet on the film and set the stack's height. Then r²SCAN+rVV10 relaxed its atoms for up to about eight steps at Γ, and r²SCAN at one other k-point lined up the sheet and the film's middle by the potentials at their atoms. The insulator's edges are medians over 6 cells of the glass alone, which PET-MAD quenched and r²SCAN relaxed. They are from PBE0 with 1/ε∞ of exact exchange, in one snapshot of PET-MAD's zero-point and 300 K vibrations. The sheet is cut from the 2H crystal, as r²SCAN+rVV10 relaxes that. Its edges are the free sheet's in HSE06, each moved as spin–orbit coupling moves r²SCAN's. The code is our DFT code, but for the crystal, the spin–orbit shifts and the glass's ε∞, which are VASP's.", "check_against_measurements": {"summary": "This method failed its check, against 20 barriers for holes by photoemission on MoS₂ and WS₂ of one or more layers. A change of insulator was 1.31 eV off (root mean square), where 0.5 was allowed and predicting no change gives 1.28. The values were 1.0 eV off, and the worst, one each of TiO₂ and ZnO, 2.5 eV. Three changes of channel on silica were 0.95 eV off, against 0.57. Six conduction edges by internal photoemission were from 0.4 eV too low to 1.4 eV too high. These figures are from before hydrogen was tethered to the anions in the melt. The channel's gap, which the barrier for electrons subtracts, is unchecked, as are the density, the permittivity and the bonds.", "properties": {}}, "caveats": ["The barriers rest on the dipoles of the film's faces, which the potential and the assumed amount of hydrogen set, and the standard errors leave that out. The potential feels no long-range field, and nothing keeps a film unpolarised. So a stack's barriers are for the film's middle, between faces whose own can differ by 2 eV. An insulator that is grown on a sheet may meet it quite differently, and its screening of the sheet's gap isn't included.", "A stack has a gap if r²SCAN gives it over 0.3 eV at its one k-point. The others are averaged in, and the mean is unsound if they are the majority.", "By our own rule, a cell is partly crystallised if its cations' strongest Bragg peak is over half a perfect crystal's. Glassy ones have 0.15 to 0.4 of it, and some lie between.", "The hybrid's gaps of these glasses can miss those of real films by about 2 eV either way. Silica's is 9.9 eV against a measured 8.9 (Afanas'ev and Stesmans, 2000).", "The quick quench leaves defects in some films, such as molecules of water, or silicon with under four anions."], "this_stack": {"electron_barrier_ev": 2.785, "hole_barrier_ev": 1.992, "r2scan_gap_at_one_k_point_ev": 0.012}, "mean_of_all_stacks": {"electron_barrier_ev": 2.348, "hole_barrier_ev": 2.429, "percent_with_a_gap": 68.75}, "partly_crystallised": false, "strongest_bragg_peak_of_the_cations": 0.164, "closest_pair_across_without_hydrogen": {"atoms": "Se–Si", "angstrom": 2.57}, "hydrogens_on_no_anion": 0, "oxygens_with_two_or_more_hydrogens": 0, "silicons_with_under_four_anions": 4, "quench_ps": 13.8, "structure_from_learned_potential": {"lattice_angstrom": [[11.46, 0.0, 0.0], [-5.73, 9.924, 0.0], [0.0, 0.0, 27.031]], "sites_fractional": [["Mo", 0.1554, 0.637, 0.0701], ["Se", 0.8232, 0.3043, 0.0069], ["Se", 0.8227, 0.3028, 0.1287], ["Mo", 0.3228, 0.9717, 0.0691], ["Se", 0.9908, 0.6383, 0.008], ["Se", 0.987, 0.6327, 0.1317], ["Mo", 0.1547, 0.1365, 0.0682], ["Se", 0.8255, 0.806, 0.008], ["Se", 0.8216, 0.8042, 0.1304], ["Mo", 0.3213, 0.4701, 0.0684], ["Se", 0.9883, 0.1371, 0.0071], ["Se", 0.99, 0.1379, 0.1301], ["Mo", 0.4893, 0.806, 0.069], ["Se", 0.1542, 0.4709, 0.0083], ["Se", 0.1563, 0.4695, 0.1304], ["Mo", 0.4881, 0.3037, 0.0675], ["Se", 0.1545, 0.9684, 0.008], ["Se", 0.1565, 0.9722, 0.1304], ["Mo", 0.6567, 0.6392, 0.068], ["Se", 0.3209, 0.304, 0.0066], ["Se", 0.3207, 0.3022, 0.1284], ["Mo", 0.823, 0.9718, 0.0693], ["Se", 0.4892, 0.6387, 0.0077], ["Se", 0.4888, 0.6383, 0.129], ["Mo", 0.656, 0.1379, 0.0683], ["Se", 0.3212, 0.8041, 0.0085], ["Se", 0.3234, 0.8061, 0.1305], ["Mo", 0.8234, 0.4704, 0.0685], ["Se", 0.4885, 0.1365, 0.0068], ["Se", 0.4903, 0.1399, 0.1295], ["Mo", 0.9895, 0.803, 0.0701], ["Se", 0.6569, 0.4721, 0.0067], ["Se", 0.6551, 0.4712, 0.1275], ["Mo", 0.9892, 0.3034, 0.0686], ["Se", 0.6564, 0.9706, 0.0079], ["Se", 0.656, 0.9728, 0.1305], ["N", 0.295, 0.3324, 0.5313], ["Si", 0.4399, 0.9362, 0.4625], ["O", 0.9698, 0.7513, 0.742], ["N", 0.664, 0.9378, 0.803], ["Si", 0.046, 0.9293, 0.6486], ["Si", 0.6982, 0.3847, 0.589], ["O", 0.8839, 0.8747, 0.6491], ["O", 0.5595, 0.0675, 0.5802], ["O", 0.3031, 0.9121, 0.5846], ["Si", 0.8858, 0.7509, 0.2898], ["Si", 0.4539, 0.2999, 0.3405], ["N", 0.6881, 0.8105, 0.7157], ["Si", 0.9477, 0.5423, 0.8425], ["O", 0.7366, 0.5613, 0.7766], ["O", 0.4748, 0.333, 0.6975], ["Si", 0.9426, 0.3926, 0.3131], ["O", 0.9542, 0.4573, 0.7954], ["Si", 0.7987, 0.9861, 0.3735], ["O", 0.9377, 0.0477, 0.3413], ["N", 0.5579, 0.4293, 0.4886], ["Si", 0.2023, 0.276, 0.5842], ["Si", 0.0838, 0.3795, 0.401], ["N", 0.8661, 0.5152, 0.5951], ["O", 0.8802, 0.0325, 0.8657], ["Si", 0.4494, 0.3494, 0.2584], ["O", 0.6433, 0.861, 0.6207], ["O", 0.9921, 0.4642, 0.2563], ["N", 0.8277, 0.8183, 0.809], ["Si", 0.358, 0.8134, 0.7227], ["O", 0.0979, 0.0044, 0.8465], ["Si", 0.5069, 0.9031, 0.3657], ["Si", 0.4154, 0.35, 0.7497], ["O", 0.253, 0.2361, 0.7565], ["Si", 0.889, 0.5114, 0.2366], ["N", 0.5574, 0.119, 0.2708], ["O", 0.3905, 0.7344, 0.5819], ["O", 0.0739, 0.2446, 0.6996], ["Si", 0.8959, 0.192, 0.4657], ["O", 0.1382, 0.9559, 0.5008], ["Si", 0.3909, 0.0836, 0.2773], ["Si", 0.9683, 0.0444, 0.2827], ["O", 0.428, 0.8488, 0.6691], ["O", 0.9442, 0.3417, 0.645], ["N", 0.6715, 0.9693, 0.3364], ["O", 0.3662, 0.356, 0.3084], ["O", 0.7625, 0.4266, 0.4337], ["O", 0.962, 0.6884, 0.8319], ["N", 0.0676, 0.3883, 0.3425], ["Si", 0.2494, 0.6339, 0.8623], ["N", 0.3594, 0.1248, 0.3358], ["Si", 0.9301, 0.2238, 0.6817], ["Si", 0.2005, 0.2761, 0.4755], ["Si", 0.5224, 0.6688, 0.7169], ["Si", 0.8781, 0.4383, 0.6475], ["O", 0.3763, 0.1913, 0.2388], ["Si", 0.7738, 0.8988, 0.7679], ["O", 0.2088, 0.3785, 0.4286], ["N", 0.5531, 0.0748, 0.3732], ["O", 0.9133, 0.728, 0.3529], ["Si", 0.0206, 0.9113, 0.5433], ["O", 0.0918, 0.5917, 0.8718], ["Si", 0.4889, 0.8567, 0.7992], ["Si", 0.7477, 0.6985, 0.3676], ["N", 0.7418, 0.3927, 0.2203], ["O", 0.9566, 0.5482, 0.691], ["Si", 0.007, 0.6498, 0.36], ["O", 0.4732, 0.4619, 0.2178], ["O", 0.0702, 0.8021, 0.6565], ["Si", 0.9551, 0.9801, 0.827], ["Si", 0.9806, 0.6208, 0.5533], ["N", 0.3572, 0.0182, 0.4395], ["Si", 0.438, 0.2904, 0.6397], ["O", 0.8479, 0.0332, 0.2476], ["O", 0.1167, 0.038, 0.693], ["Si", 0.2892, 0.7808, 0.5576], ["N", 0.4448, 0.5153, 0.7489], ["O", 0.6488, 0.033, 0.8908], ["O", 0.3006, 0.2984, 0.6301], ["Si", 0.6705, 0.4127, 0.8032], ["O", 0.3369, 0.822, 0.5011], ["O", 0.2864, 0.929, 0.2638], ["O", 0.2994, 0.6153, 0.9161], ["Si", 0.9456, 0.1133, 0.5428], ["O", 0.7298, 0.6987, 0.3065], ["N", 0.7719, 0.4438, 0.8576], ["Si", 0.619, 0.4278, 0.4347], ["O", 0.2471, 0.5284, 0.82], ["Si", 0.3993, 0.5846, 0.7973], ["Si", 0.4398, 0.1204, 0.3898], ["O", 0.9473, 0.5336, 0.5036], ["Si", 0.7577, 0.0579, 0.8479], ["O", 0.8272, 0.2097, 0.8273], ["Si", 0.8706, 0.7044, 0.7894], ["O", 0.763, 0.8332, 0.3913], ["O", 0.2274, 0.6908, 0.2448], ["O", 0.8641, 0.2484, 0.7312], ["O", 0.1086, 0.9845, 0.595], ["Si", 0.1013, 0.1402, 0.7308], ["N", 0.955, 0.0424, 0.7683], ["O", 0.4062, 0.1359, 0.6342], ["O", 0.9141, 0.6597, 0.2518], ["O", 0.3726, 0.7865, 0.8433], ["O", 0.6998, 0.3076, 0.7735], ["O", 0.6625, 0.5662, 0.3984], ["N", 0.5438, 0.3787, 0.5908], ["O", 0.4645, 0.6439, 0.6612], ["Si", 0.7647, 0.9057, 0.6603], ["O", 0.6996, 0.2951, 0.5421], ["N", 0.39, 0.1526, 0.5327], ["N", 0.5084, 0.2962, 0.3978], ["O", 0.1364, 0.6614, 0.566], ["O", 0.907, 0.5074, 0.3345], ["O", 0.1336, 0.7456, 0.328], ["O", 0.9737, 0.9038, 0.2741], ["O", 0.4807, 0.8538, 0.4238], ["O", 0.1068, 0.1718, 0.2652], ["N", 0.3913, 0.8067, 0.327], ["O", 0.432, 0.9351, 0.7634], ["O", 0.0212, 0.6147, 0.4161], ["Si", 0.4153, 0.0698, 0.5821], ["N", 0.4304, 0.7233, 0.7547], ["Si", 0.6663, 0.1395, 0.5342], ["N", 0.0353, 0.1926, 0.4876], ["O", 0.1964, 0.7384, 0.7226], ["O", 0.5064, 0.3482, 0.7972], ["Si", 0.482, 0.7755, 0.6302], ["O", 0.7127, 0.3362, 0.6465], ["Si", 0.4575, 0.3334, 0.5318], ["Si", 0.6506, 0.1082, 0.3215], ["Si", 0.2833, 0.0734, 0.4822], ["N", 0.8164, 0.1474, 0.5226], ["Si", 0.2703, 0.7937, 0.2922], ["Si", 0.0474, 0.707, 0.7031], ["N", 0.7815, 0.2641, 0.3073], ["O", 0.8251, 0.0832, 0.4208], ["Si", 0.9153, 0.4791, 0.4488], ["O", 0.9631, 0.7498, 0.5473], ["N", 0.5805, 0.3659, 0.2951], ["N", 0.9554, 0.3532, 0.44], ["O", 0.2586, 0.1839, 0.4523], ["Si", 0.8379, 0.3035, 0.7809], ["N", 0.0418, 0.2053, 0.5913], ["O", 0.5764, 0.0576, 0.4867], ["O", 0.8254, 0.0655, 0.6694], ["Si", 0.6681, 0.2925, 0.2698], ["N", 0.9018, 0.9515, 0.5387], ["H", 0.7594, 0.9821, 0.2625], ["H", 0.5647, 0.5112, 0.206], ["H", 0.2075, 0.6011, 0.253], ["H", 0.1753, 0.2293, 0.2889], ["H", 0.3953, 0.6523, 0.9189], ["H", 0.1049, 0.9764, 0.8794], ["H", 0.7445, 0.4773, 0.8878], ["H", 0.667, 0.1051, 0.9133]]}, "structure_after_r2scan": {"lattice_angstrom": [[11.46, 0.0, 0.0], [-5.73, 9.924, 0.0], [0.0, 0.0, 27.031]], "sites_fractional": [["Mo", 0.1231, 0.5888, 0.0723], ["Se", 0.7879, 0.2566, 0.0089], ["Se", 0.7861, 0.2514, 0.132], ["Mo", 0.2864, 0.9222, 0.0708], ["Se", 0.9546, 0.5893, 0.0121], ["Se", 0.9535, 0.5846, 0.1349], ["Mo", 0.1206, 0.0888, 0.0703], ["Se", 0.7916, 0.7571, 0.0098], ["Se", 0.7852, 0.7562, 0.1332], ["Mo", 0.2872, 0.4223, 0.0696], ["Se", 0.954, 0.089, 0.0088], ["Se", 0.9551, 0.0898, 0.1321], ["Mo", 0.4543, 0.7585, 0.0693], ["Se", 0.1201, 0.4237, 0.0093], ["Se", 0.1229, 0.4201, 0.1327], ["Mo", 0.4535, 0.2558, 0.0695], ["Se", 0.1181, 0.9198, 0.0099], ["Se", 0.1231, 0.9259, 0.1335], ["Mo", 0.6227, 0.59, 0.0699], ["Se", 0.2862, 0.2549, 0.0082], ["Se", 0.2872, 0.2561, 0.131], ["Mo", 0.788, 0.9228, 0.0707], ["Se", 0.4563, 0.5903, 0.0088], ["Se", 0.4545, 0.5928, 0.1296], ["Mo", 0.6211, 0.0884, 0.0698], ["Se", 0.2844, 0.7559, 0.0094], ["Se", 0.2913, 0.7588, 0.1324], ["Mo", 0.7853, 0.4194, 0.0718], ["Se", 0.453, 0.0876, 0.0086], ["Se", 0.4549, 0.0898, 0.1316], ["Mo", 0.9545, 0.7567, 0.0732], ["Se", 0.6227, 0.4226, 0.0086], ["Se", 0.6171, 0.4212, 0.1311], ["Mo", 0.9547, 0.2559, 0.0704], ["Se", 0.6227, 0.9228, 0.0085], ["Se", 0.6204, 0.9228, 0.1318], ["N", 0.3061, 0.3458, 0.5294], ["Si", 0.4519, 0.9498, 0.4622], ["O", 0.9792, 0.7632, 0.7428], ["N", 0.6713, 0.9471, 0.8049], ["Si", 0.0544, 0.9403, 0.6486], ["Si", 0.7094, 0.3989, 0.5882], ["O", 0.8923, 0.886, 0.6487], ["O", 0.5716, 0.0801, 0.5793], ["O", 0.3143, 0.9265, 0.5849], ["Si", 0.8915, 0.7586, 0.2861], ["Si", 0.4626, 0.3094, 0.3392], ["N", 0.6978, 0.824, 0.7162], ["Si", 0.9543, 0.5524, 0.8432], ["O", 0.7457, 0.5735, 0.7768], ["O", 0.4857, 0.3482, 0.6962], ["Si", 0.9522, 0.4093, 0.3098], ["O", 0.9622, 0.4689, 0.7958], ["Si", 0.8119, 0.9988, 0.3719], ["O", 0.949, 0.0603, 0.3391], ["N", 0.5683, 0.4418, 0.4868], ["Si", 0.2143, 0.2899, 0.5823], ["Si", 0.0971, 0.3944, 0.397], ["N", 0.8777, 0.5289, 0.5944], ["O", 0.8908, 0.046, 0.8658], ["Si", 0.4486, 0.3522, 0.2574], ["O", 0.6525, 0.8748, 0.6214], ["O", 0.9985, 0.481, 0.2529], ["N", 0.8377, 0.8311, 0.8095], ["Si", 0.3656, 0.8253, 0.7243], ["O", 0.1082, 0.0172, 0.8464], ["Si", 0.5221, 0.9187, 0.3662], ["Si", 0.4248, 0.3604, 0.7487], ["O", 0.263, 0.2483, 0.7559], ["Si", 0.8957, 0.5224, 0.2264], ["N", 0.5666, 0.1295, 0.2708], ["O", 0.3983, 0.7475, 0.5837], ["O", 0.0849, 0.2581, 0.6991], ["Si", 0.9088, 0.2078, 0.4633], ["O", 0.1485, 0.9691, 0.5001], ["Si", 0.4, 0.0907, 0.2765], ["Si", 0.9736, 0.0523, 0.28], ["O", 0.4395, 0.8628, 0.6715], ["O", 0.9537, 0.3543, 0.6451], ["N", 0.6827, 0.9824, 0.3361], ["O", 0.3696, 0.3609, 0.309], ["O", 0.7719, 0.4354, 0.4333], ["O", 0.9699, 0.6987, 0.8328], ["N", 0.0804, 0.4069, 0.3387], ["Si", 0.2538, 0.6367, 0.8632], ["N", 0.3709, 0.1338, 0.3351], ["Si", 0.9403, 0.2373, 0.682], ["Si", 0.2126, 0.2896, 0.473], ["Si", 0.5335, 0.6823, 0.7173], ["Si", 0.8878, 0.4513, 0.647], ["O", 0.3822, 0.1958, 0.2377], ["Si", 0.7839, 0.912, 0.7686], ["O", 0.2188, 0.3882, 0.4254], ["N", 0.5657, 0.0886, 0.3728], ["O", 0.9246, 0.7414, 0.3498], ["Si", 0.0324, 0.9237, 0.5427], ["O", 0.0987, 0.6008, 0.8724], ["Si", 0.4972, 0.8682, 0.8012], ["Si", 0.7609, 0.712, 0.3657], ["N", 0.7464, 0.3968, 0.2172], ["O", 0.9647, 0.5596, 0.6913], ["Si", 0.0159, 0.6616, 0.3584], ["O", 0.451, 0.4565, 0.2171], ["O", 0.079, 0.8135, 0.657], ["Si", 0.9655, 0.9932, 0.8274], ["Si", 0.9903, 0.633, 0.5517], ["N", 0.3676, 0.0293, 0.4389], ["Si", 0.4497, 0.3046, 0.6383], ["O", 0.8489, 0.0375, 0.2467], ["O", 0.1251, 0.0499, 0.6927], ["Si", 0.2996, 0.7952, 0.5576], ["N", 0.4531, 0.5261, 0.7486], ["O", 0.6601, 0.0448, 0.8931], ["O", 0.3106, 0.3094, 0.6285], ["Si", 0.6795, 0.4243, 0.8026], ["O", 0.3508, 0.8367, 0.5016], ["O", 0.2984, 0.9352, 0.263], ["O", 0.2976, 0.6009, 0.9149], ["Si", 0.9592, 0.1317, 0.5411], ["O", 0.7378, 0.7111, 0.305], ["N", 0.7785, 0.4535, 0.8575], ["Si", 0.631, 0.4405, 0.4327], ["O", 0.2482, 0.5357, 0.8177], ["Si", 0.3977, 0.589, 0.7948], ["Si", 0.4509, 0.1325, 0.3892], ["O", 0.9574, 0.5444, 0.5025], ["Si", 0.7664, 0.0694, 0.8495], ["O", 0.8321, 0.2195, 0.8274], ["Si", 0.8798, 0.7166, 0.7903], ["O", 0.7772, 0.8467, 0.3903], ["O", 0.2491, 0.6952, 0.2466], ["O", 0.8756, 0.2608, 0.7319], ["O", 0.117, 0.9947, 0.5948], ["Si", 0.1099, 0.1523, 0.7305], ["N", 0.9649, 0.0552, 0.7685], ["O", 0.42, 0.1508, 0.6335], ["O", 0.9167, 0.6665, 0.248], ["O", 0.3828, 0.7893, 0.8455], ["O", 0.7089, 0.3203, 0.7722], ["O", 0.6777, 0.5803, 0.3973], ["N", 0.5551, 0.3934, 0.5895], ["O", 0.4732, 0.6572, 0.662], ["Si", 0.7747, 0.9189, 0.6607], ["O", 0.7093, 0.3086, 0.5415], ["N", 0.4006, 0.1653, 0.532], ["N", 0.5188, 0.3086, 0.3965], ["O", 0.1464, 0.6761, 0.565], ["O", 0.915, 0.5192, 0.3342], ["O", 0.1447, 0.7532, 0.3266], ["O", 0.9801, 0.9124, 0.2712], ["O", 0.4934, 0.867, 0.4239], ["O", 0.1108, 0.1806, 0.262], ["N", 0.4035, 0.8196, 0.3284], ["O", 0.4359, 0.9441, 0.7663], ["O", 0.029, 0.6307, 0.4153], ["Si", 0.428, 0.0839, 0.5813], ["N", 0.4398, 0.7345, 0.7562], ["Si", 0.6782, 0.1538, 0.5331], ["N", 0.0472, 0.2063, 0.4859], ["O", 0.2045, 0.7487, 0.7235], ["O", 0.5152, 0.3594, 0.7964], ["Si", 0.4917, 0.7899, 0.6313], ["O", 0.7226, 0.3497, 0.6459], ["Si", 0.4681, 0.3462, 0.5305], ["Si", 0.6634, 0.123, 0.3203], ["Si", 0.2946, 0.0858, 0.4814], ["N", 0.829, 0.1629, 0.5208], ["Si", 0.2818, 0.801, 0.2919], ["Si", 0.0553, 0.7182, 0.7036], ["N", 0.7928, 0.2774, 0.3048], ["O", 0.8393, 0.0971, 0.419], ["Si", 0.9265, 0.4921, 0.447], ["O", 0.9709, 0.7615, 0.5454], ["N", 0.585, 0.3749, 0.2926], ["N", 0.9696, 0.3687, 0.4371], ["O", 0.2704, 0.1962, 0.4513], ["Si", 0.8462, 0.3152, 0.7811], ["N", 0.0536, 0.2203, 0.5901], ["O", 0.5881, 0.073, 0.4856], ["O", 0.8364, 0.0784, 0.6699], ["Si", 0.6764, 0.3036, 0.2675], ["N", 0.915, 0.9686, 0.5399], ["H", 0.7617, 0.9852, 0.2625], ["H", 0.4423, 0.5287, 0.232], ["H", 0.1805, 0.6027, 0.2526], ["H", 0.1726, 0.2426, 0.2865], ["H", 0.3916, 0.6367, 0.9224], ["H", 0.1217, 0.0, 0.8801], ["H", 0.7476, 0.4784, 0.889], ["H", 0.6792, 0.115, 0.9167]]}, "definitions": "The barrier for holes is the channel's valence edge less the insulator's, and that for electrons is the insulator's conduction edge less the channel's. By our own rule, the glass's valence edge passes over one filled level for every 20 anions, which in oxides usually puts it 0.2 to 0.7 eV under the highest, and with nitrogen can put it further. Its conduction edge passes over up to as many empty levels that are spread over fewer than ten atoms.", "run_times": ["r²SCAN and HSE06 on the channel in our DFT code, 2 runs (3 to 12 atoms): 10 to 58 s each on 16 vCPUs (AMD EPYC).", "melt, quench and vibrations of the glass with PET-MAD, 6 runs (118 atoms): 2,823 to 2,901 s each on 4 vCPUs (AMD EPYC).", "r²SCAN relaxation of the glass in our DFT code, 6 runs (118 atoms): 81 to 374 s each on 16 vCPUs (AMD EPYC, Intel Xeon).", "levels of the glass in our DFT code, once with HSE06 and twice with dielectric-dependent PBE0, 6 runs (118 atoms): 159 to 203 s each on 16 vCPUs (AMD EPYC).", "melt and quench of the film with PET-MAD, 16 runs (154 atoms): 1,053 to 3,859 s each on 4 vCPUs (AMD EPYC, Intel Xeon).", "relaxation of the sheet on the film with PET-MAD and D3, 16 runs (190 atoms): 431 to 784 s each on 4 vCPUs (AMD EPYC, Intel Xeon).", "r²SCAN+rVV10 relaxation of the stack in our DFT code, 16 runs (190 atoms): 70 to 214 s each on 16 vCPUs (AMD EPYC, Intel Xeon)."]}